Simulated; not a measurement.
{"formula": "PbHfO3", "space_group": "Pm-3m", "property": "electric field gradients and quadrupole couplings", "method": {"name": "r²SCAN", "program": "dft", "known_error": "In our tests on 74 crystals, 83 quadrupole couplings of various elements lay typically 10% from the measured ones, and within 25% four times in five, though small ones can be far off."}, "notes": ["The gradients are for atoms at rest. Vzz is the tensor's principal value of largest size. A coupling is the size of eQVzz/h, for the isotope's tabulated quadrupole moment Q (Stone, IAEA, INDC(NDS)-0833, 2021).", "Spin–orbit coupling is left out, which can move the gradients at and beside Pb and Hf. In our tests it moved some heavy elements' by next to nothing, and Bi's in Bi₂Se₃ by over half.", "The remaining notes are on the crystal's structure and ground state.", "A real form can lie above another if it is made at high pressure or temperature. DFT can also misrank two forms, as r²SCAN puts rutile above anatase, and hcp Co above bcc.", "The gap in r²SCAN is typically 20 to 30% too narrow, by our tests.", "With spin–orbit coupling a gap in r²SCAN is usually too narrow, so it needn't be nearer the real one than the gap without."], "caution": "The crystal's structure or ground state is in some doubt; see the notes after the results.", "structure": {"cell": {"a": 4.132}, "sites": [["Pb", "1a", 0, 0, 0], ["Hf", "1b", 0.5, 0.5, 0.5], ["O", "3c", 0, 0.5, 0.5]], "relaxed_in": "r²SCAN", "starting_structure": "a calculated one from the Materials Project"}, "values": {"sites": {"Pb": {"Vzz_1e21_V_per_m2": 0.0}, "Hf": {"Vzz_1e21_V_per_m2": 0.0}, "O": {"Vzz_1e21_V_per_m2": -2.24, "asymmetry": 0.0, "Vzz_axis": "along ⟨100⟩ (towards a neighbouring Hf)", "isotope": "17O", "quadrupole_coupling_size_MHz": 1.39, "highest_NQR_line_MHz": 0.416}}}, "ground_state": {"method": "r²SCAN", "program": "dft", "energy_above_hull_meV_per_atom": 61, "magnetic_order": "none"}, "notes_on_the_results": {"notes": ["Among the atoms of O, Vzz lies along 3 different directions.", "By Löwdin's projections, O's p orbital along the axis of Vzz holds 1.69 electrons, and the two across it 1.66 each on average. These counts move charge from anions to cations, so they compare only between sites with like neighbours, and to about 0.03 electron. In our tests an imbalance of under 0.2 electron followed the gradient poorly.", "The remaining notes are on the crystal's structure and ground state.", "Another structure of this formula, one from the Materials Project in space group Pbam, lies 42 meV per atom below the crystal."]}, "run_times": {"this_property": ["r²SCAN single point with electric field gradients (5 atoms, 9×9×9 k-mesh): 5 s on 4 vCPUs (AMD EPYC).", "r²SCAN single point (5 atoms, 9×9×9 k-mesh): 4 s on 4 vCPUs (AMD EPYC).", "Together these used 36 vCPU-seconds."]}}